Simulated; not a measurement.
{"formula": "BaCaCr2O8", "space_group": "P-3m1", "property": "Seebeck coefficient against doping and temperature", "of": {"carriers": "holes"}, "method": {"name": "Boltzmann equation at a constant relaxation time, on r²SCAN's bands with spin–orbit coupling", "program": "The DFT code and BoltzTraP2 26.3.1", "known_error": "In our only tests with gaps over 1 eV in r²SCAN, on three oxides and TiCoSb, whose gaps reach 2.2 eV, it fell short of all 14 measured coefficients, typically by a third."}, "notes": ["BoltzTraP2 interpolated the bands from 40 k-points that symmetry leaves distinct, and misses further points near the edges by about 2 meV.", "Each mass is that of one parabolic band with as many holes and the same conductivity or Seebeck coefficient.", "While one sign of carrier conducts, the coefficient depends on how the relaxation time changes with energy, and not on its length. The second set of values has scattering in proportion to the density of states, which in doped crystals missed measurements by more, nearly always falling short, and sometimes had the wrong sign.", "Doping only moves the Fermi level in the static crystal's bands, which is crude at 10²¹ per cm³. Phonon drag and polarons are left out, and whether the crystal can be so doped or so heated isn't calculated.", "The remaining notes are on the crystal's structure and ground state.", "In a chromate or an alkali metal's vanadate, the gap in r²SCAN can be too wide, as four were by 15 to 23% in our tests."], "caution": "Some of these results are doubtful; see the notes after them.", "values": {"net_doping_per_cm3": [1e+18, 1e+19, 1e+20, 1e+21], "seebeck_coefficient_microvolt_per_K": {"300 K": [668, 470, 274, 99], "600 K": [742, 543, 345, 153], "900 K": [782, 583, 385, 190]}, "seebeck_coefficient_with_scattering_by_density_of_states_microvolt_per_K": {"300 K": [628, 430, 234, 70], "600 K": [700, 502, 304, 114], "900 K": [740, 542, 343, 147]}, "seebeck_coefficient_by_axis_microvolt_per_K": {"a": {"300 K": [668, 470, 274, 99], "600 K": [741, 542, 344, 151], "900 K": [779, 580, 382, 186]}, "c": {"300 K": [628, 432, 242, 158], "600 K": [951, 754, 561, 390], "900 K": [991, 792, 594, 387]}}, "conductivity_over_relaxation_time_1e18_per_ohm_m_s": {"300 K": [0.011, 0.11, 1.1, 10], "600 K": [0.0095, 0.095, 0.94, 8.7], "900 K": [0.0076, 0.076, 0.75, 6.8]}, "conductivity_over_relaxation_time_by_axis_1e18_per_ohm_m_s": {"a": {"300 K": [0.016, 0.16, 1.6, 15], "600 K": [0.014, 0.14, 1.4, 13], "900 K": [0.011, 0.11, 1.1, 10]}, "c": {"300 K": [8e-05, 0.00079, 0.0073, 0.05], "600 K": [0.00013, 0.0013, 0.013, 0.17], "900 K": [0.00029, 0.0029, 0.029, 0.35]}}, "fermi_level_below_the_valence_band_top_eV": {"300 K": [-0.14, -0.08, -0.02, 0.08], "600 K": [-0.33, -0.21, -0.09, 0.05], "900 K": [-0.55, -0.37, -0.19, 0.01]}, "conductivity_mass_in_electron_masses": {"300 K": [2.6, 2.6, 2.6, 2.8], "600 K": [3.0, 3.0, 3.0, 3.3], "900 K": [3.7, 3.7, 3.7, 4.1]}, "seebeck_mass_in_electron_masses": {"300 K": [3.9, 3.9, 3.8, 3.6], "600 K": [3.4, 3.4, 3.4, 3.1], "900 K": [3.1, 3.1, 3.1, 2.9]}, "highest_power_factor_over_relaxation_time_1e10_W_per_m_K2_s": {"300 K": 11, "600 K": 21, "900 K": 25}, "doping_at_that_power_factor_per_cm3": {"300 K": 5e+20, "600 K": 8e+20, "900 K": 1e+21}, "seebeck_coefficient_at_that_power_factor_microvolt_per_K": {"300 K": 147, "600 K": 175, "900 K": 190}, "gap_of_these_bands_eV": 3.05}, "structure": {"cell": {"a": 5.599, "c": 7.658}, "sites": [["Ba", "1a", 0, 0, 0], ["Ca", "1b", 0, 0, 0.5], ["Cr", "2d", "1/3", "2/3", 0.2224], ["O", "2d", "1/3", "2/3", 0.0106], ["O", "6i", 0.1728, 0.8272, 0.291]], "relaxed_in": "r²SCAN", "starting_structure": "a calculated one from the Alexandria database"}, "ground_state": {"method": "r²SCAN", "program": "dft", "energy_above_hull_meV_per_atom": 41, "magnetic_order": "none"}, "notes_on_the_results": {"notes": ["The bands have a gap of 3.05 eV, against a gap of 3.05 eV without spin–orbit coupling.", "Within 0.3 eV of their top, the valence bands have maxima at Γ (one valley) and at A (one valley, 0.06 eV lower). Valleys with a barrier of under 15 meV between them count as one.", "The values without an axis are for grains of all orientations side by side. It can conduct under 5% as well along c as it does at best, so the coefficient there is of little use.", "The highest power factor is sought among the dopings of 10¹⁷ to 10²¹ per cm³ that give the coefficient the carriers' own sign, and leave the Fermi level within 0.5 eV of the gap. At 900 K it is still rising at one of those limits."]}, "run_times": {"this_property": ["r²SCAN+SOC single point with band energies, 2 runs (12 atoms, 48 k-points): 9 s (bands at 31 k-points) and 10 s (bands at 37 k-points) on 16 vCPUs (AMD EPYC).", "BoltzTraP2, band interpolation and Boltzmann transport (12 atoms, 10 bands, 40 irreducible k-points): 5 s on 4 vCPUs (AMD EPYC).", "BoltzTraP2, band interpolation and search for valleys (12 atoms, 10 bands, 40 irreducible k-points): 3 s on 4 vCPUs (AMD EPYC).", "Together these used 5.6 vCPU-minutes."]}}